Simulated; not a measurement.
{"formula": "Ba5Gd8Co4O21", "space_group": "I4/m", "property": "Mössbauer parameters", "of": {"nucleus": "155Gd"}, "method": {"name": "r²SCAN", "program": "dft", "known_error": "In our tests its isomer shifts missed 17 measured ones by 0.02 mm/s on average, of a range of 0.7."}, "notes": ["The parameters are for atoms at rest. Velocities are for the γ ray of 86.5 keV. They are calculated without the U, on the structure and in the magnetic order that r²SCAN+U gave. The coupling is eQVzz, for the ground level's tabulated quadrupole moment Q of +1270 mb (Stone, IAEA, INDC(NDS)-0833, 2021). A site's number counts its element's sites in the structure's order.", "The isomer shift is against a source in SmPd₃, from the density at the nucleus by a straight line that is fitted to the measured shifts of 17 sites. Thirteen of those sites are in closely related silicides, and none is in an oxide. In our tests on three metals, Vzz was 0.4 to 1.6 times the measured one.", "Spin–orbit coupling is left out, which can move the gradients at and beside Gd. In our tests it moved some heavy elements' by next to nothing, and Bi's in Bi₂Se₃ by over half.", "The gradients are those of the magnetic state, whose order, uneven filling of the orbitals or slight distortion can give a site a gradient or an asymmetry that the structure's symmetry forbids.", "Where the asymmetry is near 1, the signs and Vzz's axis say little.", "The remaining notes are on the crystal's structure and ground state.", "In our tests on oxides, the gap in r²SCAN with a U missed measured ones by 0.5 eV on average, and was about as often too wide as too narrow.", "r²SCAN+U can choose the wrong magnetic order, or give one to a crystal that really has none."], "caution": "The crystal's structure or ground state is in some doubt; see the notes after the results.", "values": {"sites": {"Gd1": {"isomer_shift_mm_per_s": 0.52, "quadrupole_coupling_mm_per_s": 1.86, "Vzz_1e21_V_per_m2": 4.24, "asymmetry": 0.82, "Vzz_axis": "at right angles to c (towards a neighbouring O)"}, "Gd2": {"isomer_shift_mm_per_s": 0.49, "quadrupole_coupling_mm_per_s": 3.9, "Vzz_1e21_V_per_m2": 8.86, "asymmetry": 0.65, "Vzz_axis": "at right angles to c"}}, "mean_isomer_shift_mm_per_s": 0.51}, "structure": {"cell": {"a": 13.887, "c": 5.772}, "sites": [["Ba", "2a", 0, 0, 0], ["Ba", "8h", 0.138, 0.4647, 0], ["Gd", "8h", 0.1663, 0.7515, 0], ["Gd", "8h", 0.3565, 0.589, 0], ["Co", "8h", 0.0412, 0.25, 0], ["O", "2b", 0, 0, 0.5], ["O", "8h", 0.036, 0.6278, 0], ["O", "16i", 0.0467, 0.8207, 0.2478], ["O", "16i", 0.1464, 0.2597, 0.2436]], "relaxed_in": "r²SCAN+U (U = 2.3 eV on Co)", "starting_structure": "a measured one from the Crystallography Open Database"}, "ground_state": {"method": "r²SCAN+U", "program": "dft", "energy_above_hull_meV_per_atom": 0, "magnetic_order": "antiferromagnetic"}, "notes_on_the_results": {"notes": ["No hyperfine field is given, since in our tests at Eu and Gd its contact part was 3 to 8 times the whole measured field.", "The remaining notes are on the crystal's structure and ground state.", "The electrons with a U may settle in several states, and this is the lowest that a search found in this cell."]}, "run_times": {"this_property": ["r²SCAN single point, 2 runs (76 atoms, spin-polarised): 2.7 min (8 k-points) and 5.0 min (32 k-points) on 16 vCPUs (AMD EPYC).", "r²SCAN single point with electric field gradients (76 atoms, 32 k-points, spin-polarised): 5.4 min on 16 vCPUs (AMD EPYC).", "Together these used 3.5 vCPU-hours."]}}